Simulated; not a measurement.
{"formula": "CaYPd2Ga2", "space_group": "P-3m1", "property": "orbital make-up of the electronic states", "method": {"name": "r²SCAN, with Löwdin's projections of the states", "program": "our DFT code", "known_error": "In our tests on 61 crystals, our DFT code and VASP agreed within 0.05 eV on a centre and 1 point on a share nine times in ten, but another choice of orbitals often changes a share by 10 to 60% of itself, and typically moves a centre by 0.1 eV, or by 0.3 for an early metal's d and 0.7 for a metal's p."}, "notes": ["Our DFT code projects the states on free atoms' orbitals, made orthogonal by Löwdin's method, and our own script averages over energy, so counts and shares are approximate.", "A shell's centre is the mean energy of the middle 80% of its filled states, over all its element's atoms, and its marks are the means around their 10% and 90% points. Its count includes its share of the bonds, so a formally empty shell has one too.", "Energies are from the Fermi level, and states are counted down to −12 eV, or −17 for Y 4d, Ga 4s and Ga 4p. A shell may have gaps between its marks, so its centre is a mean and needn't be a level. Weight in a distant band can pull a mark far out, and the centre too.", "Densities of states are of both spins, and are converged to about 5%, except beside narrow peaks and in dips. Those at the Fermi level are averaged over about 0.1 eV, so beside a steep edge they take in its tail.", "The rest of the states lies in shells that aren't named, such as most elements' outer s, or in no orbital, as between the atoms. Most metals' empty p shells aren't projected on, so their neighbours' counts and shares take in part of that weight.", "The empty d shell of Ca is projected on for the shares, and not for the counts.", "The d shells of Ca and Y are wide enough to take in part of the neighbours' states, so their weight in the filled states and at the Fermi level can be too high."], "structure": {"cell": {"a": 4.412, "c": 7.391}, "sites": [["Ca", "1a", 0, 0, 0], ["Y", "1b", 0, 0, 0.5], ["Pd", "2d", "1/3", "2/3", 0.2746], ["Ga", "2d", "1/3", "2/3", 0.7347]], "relaxed_in": "r²SCAN", "starting_structure": "a calculated one from the Alexandria database"}, "values": {"filled_shells": {"Y 4d": {"electrons_per_atom": 2.0, "centre_eV": -2.56, "lower_mark_eV": -6.4, "upper_mark_eV": -0.3}, "Pd 4d": {"electrons_per_atom": 9.3, "centre_eV": -3.28, "lower_mark_eV": -4.2, "upper_mark_eV": -2.3}, "Ga 4s": {"electrons_per_atom": 1.3, "centre_eV": -6.37, "lower_mark_eV": -7.6, "upper_mark_eV": -1.9}, "Ga 4p": {"electrons_per_atom": 2.4, "centre_eV": -2.21, "lower_mark_eV": -4.2, "upper_mark_eV": -0.3}}, "states_at_the_fermi_level_per_eV_per_atom": 0.57, "mean_states_per_eV_per_atom_in_ranges_from_the_fermi_level": {"−1.5 to 0 eV": 0.47, "−0.3 to 0 eV": 0.55, "0 to 0.3 eV": 0.58, "0 to 1.5 eV": 0.51}, "shares_at_the_fermi_level_percent": {"Ga 4p": 50, "Y 4d": 18, "Pd 4d": 12, "Ca 3d": 10, "Ga 4s": 2, "the rest": 8}, "states_at_the_fermi_level_per_eV_per_atom_of_its_element": {"Ca 3d": 0.34, "Y 4d": 0.61, "Pd 4d": 0.21, "Ga 4s": 0.035, "Ga 4p": 0.86}}, "ground_state": {"method": "r²SCAN", "program": "our DFT code", "energy_above_hull_meV_per_atom": 43, "magnetic_order": "none"}, "notes_on_the_results": {"notes": ["Within 1.5 eV of the Fermi level the density of states, per eV and atom and averaged over about 0.1 eV, is highest (0.73) at −0.60 eV. It stays above half of that from −0.97 to +1.43 eV. Within 1.5 eV of the Fermi level it is lowest (0.28) at the lower end of that range."]}, "run_times": {"this_property": ["Our DFT code, r²SCAN single point with density of states, 2 runs (6 atoms, 405 k-points, 2,601-point k-mesh for the density of states): 12 to 13 s each on 16 vCPUs (AMD EPYC).", "Of these, the runs added for the analysis of the shells (methods run: r²SCAN) used 3.2 vCPU-minutes.", "Of these, the runs added for the analysis of the Fermi level (methods run: r²SCAN) used 3.5 vCPU-minutes.", "A calculation may also rest on runs that weren't added for it."]}}